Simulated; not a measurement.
{"formula": "Cs2WO4", "space_group": "C2/m", "property": "effective masses", "method": {"name": "r²SCAN without spin–orbit coupling or phonons, as the bare bands' conductivity masses, averaged over each edge's carriers at 300 K", "program": "The DFT code and BoltzTraP2 26.3.1", "known_error": "We have no test on bands as narrow as its holes', whose masses depend strongly on the functional, and whose real carriers often hop as small polarons, while in our tests the electrons' masses of 12 semiconductors were 8% off HSE06's."}, "notes": ["A carrier's mass is the harmonic mean over directions.", "The distance to the next band is the least at one k-point, among the states within 0.1 eV of the edge.", "Coordinates of k are in the reciprocal axes of the conventional cell.", "The remaining notes are on the crystal's structure and ground state.", "In a wide-gap oxide of Ti, V, Nb, Ta, Mo or W, the gap in r²SCAN is typically 0 to 15% below the measured edge of absorption, by our tests."], "values": {"electron_mass_mₑ": 0.52, "electron_masses_by_direction_mₑ": {"along b": 0.46, "at 8° from a": 0.5, "at 8° from the normal to the ab plane": 0.64}, "electron_density_of_states_mass_mₑ": 0.52, "effective_density_of_conduction_states_at_300_K_per_cm3": 9.3e+18, "conduction_bottom_at": "Γ", "distance_to_the_next_conduction_band_eV": 0.27, "hole_mass_mₑ": 16, "hole_masses_by_direction_mₑ": {"at 7° from the normal to the bc plane": 10, "at 7° from c": 19, "along b": 30}, "hole_density_of_states_mass_mₑ": 16, "effective_density_of_valence_states_at_300_K_per_cm3": 1.6e+21, "valence_top_at": "zone-boundary point k = (1, 0, −0.5)", "distance_to_the_next_valence_band_eV": 0.0}, "structure": {"cell": {"a": 13.524, "b": 6.516, "c": 8.245, "beta": 115.69}, "sites": [["Cs", "4i", 0.0118, 0, 0.242], ["Cs", "4i", 0.3415, 0, 0.2589], ["W", "4i", 0.3294, 0, 0.7819], ["O", "4i", 0.1862, 0, 0.6342], ["O", "4i", 0.4102, 0, 0.6589], ["O", "8j", 0.1411, 0.2761, 0.081]], "relaxed_in": "r²SCAN", "starting_structure": "a calculated one from the Materials Project"}, "ground_state": {"method": "r²SCAN", "program": "dft", "energy_above_hull_meV_per_atom": 0, "magnetic_order": "none"}, "run_times": {"this_property": ["r²SCAN single point with band energies, 5 runs (14 atoms, 30 k-points): from 10 s (bands at 320 k-points) to 25 s (bands at 273 k-points) on 16 vCPUs, summing to 76 s.", "BoltzTraP2, band interpolation and Boltzmann transport (14 atoms, 10 bands, 438 irreducible k-points): 8 s on 4 vCPUs (Intel Xeon).", "Together these used 21 vCPU-minutes."]}}